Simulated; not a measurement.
{"step": "CH2N* → HCN* + H*", "face": "C54-TiSi₂(111)", "about": "Part of a network of reactions for the thermal atomic layer deposition of TiSi2 on itself. The slab was cut from the crystal at rev-vdW-DF2's lattice (a = 4.805, b = 8.267, c = 8.541 Å), and is 6.9 Å thick, with its lowest 42% of atoms held and Si outermost. In rev-vdW-DF2 it had the lowest surface energy of 26 endings of 9 low-index faces that aren't polar, each in its smallest cell, at chemical potentials midway between those of the film's equilibria with its two neighbouring solids. In rev-vdW-DF2's tests of this slab with Cl, CO and an adatom, a finer k-mesh than the energies' moved an energy of adsorption by up to 0.01 eV (1.1%), a wider cell (where the site was the same) by 0.006 eV (0.5%), and more held layers by 0.04 eV (3.5%), where the percentages are of those energies' mean size. The film is taken to be this form of the crystal, though it may grow in another, or be amorphous.", "method": "Plane-wave PAW DFT in our DFT code. rev-vdW-DF2 made the structures and vibrations, from starts that learned potentials proposed, and r²SCAN+rVV10, optB88-vdW and RPBE are single points on those structures. optB88-vdW is close kin to rev-vdW-DF2, so their agreement shows little, and RPBE has no dispersion, so it binds large fragments too weakly. A star marks what is adsorbed. Each fragment is alone in its cell on a clean face, where a film that grows is crowded and rough. Energies are electronic, with no zero-point energy unless they say so. The slab is Ti24Si48, with its lowest 30 atoms held, in a cell of 1.36 nm² by 22.5 Å, with a dipole correction. Its k-mesh is 2×2 shifted for structures and 3×3 for energies, which are extrapolated from a Gaussian smearing of 0.2 eV. Each energy had a search for lower electronic states. rev-vdW-DF2's also tested for a magnet, and the other methods have spin only where it found one. Wavenumbers are with the slab held still, so by the reduced mass the stretch of a bond to one of its atoms is too low, by up to about half where that atom is much the lighter. Reactants and products are each at their lowest found, and apart, from runs that aren't among those timed here. Atoms count as bonded within 1.22 times the sum of their covalent radii plus 0.1 Å, and hollows of different stacking aren't told apart.", "search": "The learned potential PET-MAD began 18 scans and 40 guesses with the bonds half made, and refined the lowest, which it also tried at 24 other places. Another learned potential climbed from 32 copies of the lowest tops. DFT tried 4 of the lowest paths, and a lower one may exist. Moves between sites and conformers are taken to be faster than the step. One calculator jumped between all these structures, which is the likely cause of any warning on its trajectory's energy.", "known_errors": ["Against 15 barriers of small molecules on Ru, Rh, Ir and NiAl, derived from measurements (three are those of functionals that match molecular beams, one of them RPBE), the mean absolute error was 0.41 eV (46% of the mean size) in rev-vdW-DF2, 0.50 (55%) in r²SCAN+rVV10, 0.35 (39%) in optB88-vdW and 0.16 (18%) in RPBE. On average rev-vdW-DF2 put the 7 from the gas 0.56 eV (77%) too low, the 5 splittings on the surface 0.29 eV (31%) too low and the 3 recombinations 0.28 eV (22%) too high. In rev-vdW-DF2, 29 differences between them of over 0.2 eV (0.87 on average) were 58% off, and 86% had the right sign. So rev-vdW-DF2 missed our pass mark (0.2 eV and 25%, with differences under 50% off and 85% right in sign). RPBE met it. Trends between faces are barely tested. No measured case had a halogen, a precursor or a large ligand, or was on Mo or a silicide.", "A random 162 steps were searched again on PET-MAD alone, about three times as hard and from another seed. In rev-vdW-DF2 its top was over 0.1 eV lower (about 14% of a typical barrier) in 24, and that much higher in 11. Only 10 of the lower ones were converged saddles that lead to the products, and those were at most 0.5 eV lower.", "As a test of the program alone, VASP made r²SCAN+rVV10 single points on the same structures for 1099 steps of smaller fragments without spin. Its barriers differed from our DFT code's by a mean 0.004 eV (0.6% of their mean size), and by at most 0.03."], "outcome": "The top is a saddle that was converged on DFT's forces, with a negative curvature along its mode. DFT relaxations from its two sides gave the structures before and after it. Those could stop at 0.05 eV/Å, so either may be a shelf and no true minimum.", "top_above_the_reactants_eV": {"rev-vdW-DF2": 0.55, "r²SCAN+rVV10": 0.61, "optB88-vdW": 0.54, "RPBE": 0.75, "range": "0.21 eV, 34% of their mean size (0.07 eV without RPBE)"}, "reaction_energy_eV": {"rev-vdW-DF2": 0.12, "r²SCAN+rVV10": 0.15, "optB88-vdW": 0.05, "RPBE": 0.32, "range": "0.27 eV, 169% of their mean size (0.10 eV without RPBE)", "signs": "agree"}, "rates": {"about": "By transition-state theory, at kT/h over the highest in free energy of the top and the two sides, with no tunnelling, diffusion or count of equivalent paths. Where two fragments meet, a constant is per site, and is to be multiplied by both coverages. The adsorbate's atoms vibrate harmonically on a rigid slab, with imaginary modes and those under 50 cm⁻¹ raised to that, which understates the entropy of what is loosely bound.", "°C": [200, 300, 400], "forward": {"rev-vdW-DF2_zero_point_change_to_the_top_eV": -0.15, "rev-vdW-DF2_prefactor_over_the_top_at_300_°C_per_s": "5.0e+12", "log10_rate_constant_per_s": {"rev-vdW-DF2": [8.4, 9.2, 9.7], "r²SCAN+rVV10": [7.7, 8.6, 9.3], "optB88-vdW": [8.6, 9.3, 9.9], "RPBE": [6.3, 7.5, 8.3], "range": [2.3, 1.8, 1.6], "range_without_RPBE": [0.9, 0.7, 0.6]}}, "backward": {"rev-vdW-DF2_zero_point_change_to_the_top_eV": -0.03, "rev-vdW-DF2_prefactor_over_the_top_at_300_°C_per_s": "8.2e+12", "log10_rate_constant_per_s": {"rev-vdW-DF2": [8.5, 9.3, 9.9], "r²SCAN+rVV10": [8.2, 9.0, 9.6], "optB88-vdW": [8.0, 8.9, 9.5], "RPBE": [8.6, 9.4, 10.0], "range": [0.6, 0.5, 0.5], "range_without_RPBE": [0.5, 0.4, 0.4]}}}, "in_rev-vdW-DF2": {"apart": {"CH2N*": "C to 1 Ti; N to 2 Si and 1 Ti", "HCN*": "C to 1 Si and 1 Ti; N to 1 Si and 2 Ti", "H*": "H to 1 Si and 1 Ti"}, "along_the_path": {"before": {"eV_against_the_top_on_the_structures_mesh": -0.49, "parting_C1–H3_Å": 1.13, "bonded": "C to 1 Si and 1 Ti; N to 1 Si and 2 Ti"}, "top": {"eV_against_the_top_on_the_structures_mesh": 0.0, "parting_C1–H3_Å": 1.68, "bonded": "C to 1 Si and 1 Ti; H to 1 Ti; N to 1 Si and 2 Ti"}, "after": {"eV_against_the_top_on_the_structures_mesh": -0.34, "parting_C1–H3_Å": 2.49, "bonded": "C to 1 Si and 1 Ti; H to 1 Si and 1 Ti; N to 1 Si and 2 Ti"}}, "at_the_top": {"bonds_to_the_slab_Å": {"C1–Si(s)": [1.9], "C1–Ti(s)": [2.21], "H3–Ti(s)": [1.78], "N4–Si(s)": [1.78], "N4–Ti(s)": [2.11, 2.16]}, "own_bonds_Å": {"C1–H2": 1.1, "C1–N4": 1.39}, "bader_charge_e": -2.15, "bader_charges_e": {"C1": -0.38, "H2": 0.06, "H3": -0.2, "N4": -1.63}, "work_function_eV": {"clean": 4.68, "with_it": 4.48}, "d_band_centre_of_the_bonded_atoms_when_clean_eV": 1.08, "largest_move_of_a_slab_atom_Å": 0.64, "wavenumbers_cm-1": "892i 293 364 497 541 594 625 901 1138 1165 1595 2991", "structure_Å": "C1 0.00 0.00 0.82; H2 0.19 0.17 1.89; H3 1.66 -0.12 0.63; N4 -0.56 1.02 0.07; Ti(s) 1.19 0.36 -1.01; Si(s) -0.38 -1.71 0.08; Ti(s) -1.71 1.07 -1.70; Si(s) -0.12 2.74 -0.03"}}, "run_times": ["a search for a fragment's poses with the learned potential PET-MAD (76 atoms): 252 s on 16 vCPUs (AMD EPYC).", "a search for a step's saddles with the learned potential PET-MAD (76 atoms): 504 s on 16 vCPUs (AMD EPYC).", "rev-vdW-DF2 search for a saddle and its ends in our DFT code, with the learned potential PET-MAD choosing the steps, 2 runs (76 atoms): 320 to 521 s each on 16 vCPUs (AMD EPYC).", "rev-vdW-DF2 relaxation of a slab in our DFT code (72 atoms): 25 s on 16 vCPUs (AMD EPYC).", "rev-vdW-DF2 single point on a slab in our DFT code, with a search for lower electronic states, 3 runs (72 to 76 atoms): 15 to 289 s each on 16 vCPUs (AMD EPYC).", "r²SCAN+rVV10 single point on a slab in our DFT code, with a search for lower electronic states, 2 runs (72 to 76 atoms): 68 to 133 s each on 16 vCPUs (AMD EPYC).", "optB88-vdW single point on a slab in our DFT code, with a search for lower electronic states, 2 runs (72 to 76 atoms): 23 to 55 s each on 16 vCPUs (AMD EPYC).", "RPBE single point on a slab in our DFT code, with a search for lower electronic states, 2 runs (72 to 76 atoms): 31 to 46 s each on 16 vCPUs (AMD EPYC).", "searches for saddles and their ends with a learned potential, and not DFT (76 atoms): 16 s on one shared H100.", "rev-vdW-DF2 force constants of an adsorbate by finite differences in our DFT code (76 atoms): 359 s on 16 vCPUs (AMD EPYC)."]}